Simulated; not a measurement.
{"step": "SiCl2OCH3* → CH3O* + SiCl2*", "face": "TaSi₂(10-12)", "about": "Part of a network of reactions for the thermal atomic layer deposition of TaSi2 on itself. The slab was cut from the crystal at rev-vdW-DF2's lattice (a = 4.800, c = 6.586 Å), and is 7.6 Å thick, with its lowest 52% of atoms held and Si outermost. In rev-vdW-DF2 it had the lowest surface energy of 24 endings of 6 low-index faces that aren't polar, each in its smallest cell, at chemical potentials midway between those of the film's equilibria with its two neighbouring solids. In rev-vdW-DF2's tests of this slab with Cl, CO and an adatom, a finer k-mesh than the energies' moved an energy of adsorption by up to 0.009 eV (0.6%), a wider cell (where the site was the same) by 0.01 eV (0.7%), and more held layers by 0.06 eV (3.8%), where the percentages are of those energies' mean size.", "method": "Plane-wave PAW DFT in our DFT code. rev-vdW-DF2 made the structures and vibrations, from starts that learned potentials proposed, and r²SCAN+rVV10, optB88-vdW and RPBE are single points on those structures. optB88-vdW is close kin to rev-vdW-DF2, so their agreement shows little, and RPBE has no dispersion, so it binds large fragments too weakly. A star marks what is adsorbed. Each fragment is alone in its cell on a clean face, where a film that grows is crowded and rough. Energies are electronic, with no zero-point energy unless they say so. The slab is Ta27Si60, with its lowest 45 atoms held, in a cell of 1.53 nm² by 25 Å, with a dipole correction. Its k-mesh is 2×2 shifted for structures and 3×3 shifted for energies, which are extrapolated from a Gaussian smearing of 0.2 eV. Each energy had a search for lower electronic states. rev-vdW-DF2's also tested for a magnet, and the other methods have spin only where it found one. Wavenumbers are with the slab held still, so by the reduced mass the stretch of a bond to one of its atoms is too low, by up to about half where that atom is much the lighter. Reactants and products are each at their lowest found, and apart, from runs that aren't among those timed here. Atoms count as bonded within 1.22 times the sum of their covalent radii plus 0.1 Å, and hollows of different stacking aren't told apart.", "search": "The learned potential PET-MAD began 18 scans and 40 guesses with the bonds half made, and refined the lowest, which it also tried at 24 other places. Another learned potential climbed from 32 copies of the lowest tops. DFT tried 4 of the lowest paths, and a lower one may exist. Moves between sites and conformers are taken to be faster than the step. One calculator jumped between all these structures, which is the likely cause of any warning on its trajectory's energy.", "known_errors": ["Against 15 barriers of small molecules on Ru, Rh, Ir and NiAl, derived from measurements (three are those of functionals that match molecular beams, one of them RPBE), the mean absolute error was 0.41 eV (46% of the mean size) in rev-vdW-DF2, 0.50 (55%) in r²SCAN+rVV10, 0.35 (39%) in optB88-vdW and 0.16 (18%) in RPBE. On average rev-vdW-DF2 put the 7 from the gas 0.56 eV (77%) too low, the 5 splittings on the surface 0.29 eV (31%) too low and the 3 recombinations 0.28 eV (22%) too high. In rev-vdW-DF2, 29 differences between them of over 0.2 eV (0.87 on average) were 58% off, and 86% had the right sign. So rev-vdW-DF2 missed our pass mark (0.2 eV and 25%, with differences under 50% off and 85% right in sign). RPBE met it. Trends between faces are barely tested. No measured case had a halogen, a precursor or a large ligand, or was on Mo or a silicide.", "A random 162 steps were searched again on PET-MAD alone, about three times as hard and from another seed. In rev-vdW-DF2 its top was over 0.1 eV lower (about 14% of a typical barrier) in 24, and that much higher in 11. Only 10 of the lower ones were converged saddles that lead to the products, and those were at most 0.5 eV lower.", "As a test of the program alone, VASP made r²SCAN+rVV10 single points on the same structures for 1099 steps of smaller fragments without spin. Its barriers differed from our DFT code's by a mean 0.004 eV (0.6% of their mean size), and by at most 0.03."], "outcome": "The top is a saddle that was converged on DFT's forces, with a negative curvature along its mode. DFT relaxations from its two sides gave the structures before and after it. Those could stop at 0.05 eV/Å, so either may be a shelf and no true minimum.", "top_above_the_reactants_eV": {"rev-vdW-DF2": 0.4, "r²SCAN+rVV10": 0.49, "optB88-vdW": 0.4, "RPBE": 0.34, "range": "0.15 eV, 37% of their mean size (0.09 eV without RPBE)"}, "reaction_energy_eV": {"rev-vdW-DF2": 0.29, "r²SCAN+rVV10": 0.32, "optB88-vdW": 0.29, "RPBE": 0.34, "range": "0.05 eV, 16% of their mean size (0.03 eV without RPBE)", "signs": "agree"}, "rates": {"about": "By transition-state theory, at kT/h over the highest in free energy of the top and the two sides, with no tunnelling, diffusion or count of equivalent paths. Where two fragments meet, a constant is per site, and is to be multiplied by both coverages. The adsorbate's atoms vibrate harmonically on a rigid slab, with imaginary modes and those under 50 cm⁻¹ raised to that, which understates the entropy of what is loosely bound.", "°C": [200, 300, 400], "forward": {"rev-vdW-DF2_zero_point_change_to_the_top_eV": -0.03, "rev-vdW-DF2_prefactor_over_the_top_at_300_°C_per_s": "7.5e+12", "log10_rate_constant_per_s": {"rev-vdW-DF2": [8.8, 9.6, 10.1], "r²SCAN+rVV10": [7.9, 8.8, 9.5], "optB88-vdW": [8.9, 9.6, 10.1], "RPBE": [9.5, 10.1, 10.6], "range": [1.6, 1.3, 1.1], "range_without_RPBE": [1.0, 0.8, 0.6]}}, "backward": {"rev-vdW-DF2_zero_point_change_to_the_top_eV": -0.01, "rev-vdW-DF2_prefactor_over_the_top_at_300_°C_per_s": "4.2e+12", "log10_rate_constant_per_s": {"rev-vdW-DF2": [11.5, 11.7, 11.9], "r²SCAN+rVV10": [10.9, 11.2, 11.5], "optB88-vdW": [11.6, 11.8, 11.9], "RPBE": [12.7, 12.7, 12.7], "range": [1.8, 1.5, 1.2], "range_without_RPBE": [0.7, 0.6, 0.4]}}}, "in_rev-vdW-DF2": {"apart": {"SiCl2OCH3*": "O to 1 Si; Si to 1 Si and 1 Ta", "CH3O*": "O to 1 Si and 1 Ta", "SiCl2*": "Si to 1 Si and 1 Ta"}, "along_the_path": {"before": {"eV_against_the_top_on_the_structures_mesh": -0.4, "parting_O5–Si6_Å": 1.82, "bonded": "O to 1 Si; Si to 1 Si and 1 Ta"}, "top": {"eV_against_the_top_on_the_structures_mesh": 0.0, "parting_O5–Si6_Å": 2.84, "bonded": "O to 1 Si; Si to 1 Si and 1 Ta"}, "after": {"eV_against_the_top_on_the_structures_mesh": 0.0, "parting_O5–Si6_Å": 3.09, "bonded": "O to 1 Si; Si to 1 Si and 1 Ta"}}, "at_the_top": {"bonds_to_the_slab_Å": {"O5–Si(s)": [1.67], "Si6–Ta(s)": [2.5], "Si6–Si(s)": [2.69]}, "own_bonds_Å": {"C1–H2": 1.1, "C1–H3": 1.1, "C1–H4": 1.1, "C1–O5": 1.43, "Si6–Cl7": 2.08, "Si6–Cl8": 2.07}, "bader_charge_e": -0.95, "bader_charges_e": {"C1": 0.48, "H2": 0.03, "H3": 0.01, "H4": 0.03, "O5": -1.35, "Si6": 1.3, "Cl7": -0.72, "Cl8": -0.73}, "work_function_eV": {"clean": 4.94, "with_it": 4.88}, "d_band_centre_of_the_bonded_atoms_when_clean_eV": 0.62, "largest_move_of_a_slab_atom_Å": 0.32, "wavenumbers_cm-1": "89i 15i 33 55 80 95 112 132 184 190 240 259 493 518 535 1025 1129 1150 1417 1429 1440 2908 2985 3005", "structure_Å": "C1 0.00 0.00 2.44; H2 -0.57 -0.52 3.23; H3 0.47 -0.75 1.78; H4 0.78 0.62 2.90; O5 -0.90 0.84 1.72; Si6 -3.47 2.06 1.65; Cl7 -3.81 0.26 2.66; Cl8 -3.70 3.45 3.17; Si(s) -1.19 0.89 0.08; Ta(s) -3.04 2.53 -0.77; Si(s) -5.41 1.36 -0.08"}}, "run_times": ["a search for a fragment's poses with the learned potential PET-MAD (95 atoms): 547 s on 16 vCPUs (AMD EPYC).", "a search for a step's saddles with the learned potential PET-MAD (95 atoms): 1,007 s on 16 vCPUs (AMD EPYC).", "rev-vdW-DF2 search for a saddle and its ends in our DFT code, with the learned potential PET-MAD choosing the steps, 2 runs (95 atoms): 869 to 3,822 s each on 16 vCPUs (AMD EPYC, Intel Xeon).", "rev-vdW-DF2 relaxation of a slab in our DFT code (87 atoms): 36 s on 16 vCPUs (AMD EPYC).", "rev-vdW-DF2 single point on a slab in our DFT code, with a search for lower electronic states, 3 runs (87 to 95 atoms): 24 to 332 s each on 16 vCPUs (AMD EPYC).", "r²SCAN+rVV10 single point on a slab in our DFT code, with a search for lower electronic states, 2 runs (87 to 95 atoms): 135 to 614 s each on 16 vCPUs (AMD EPYC, Intel Xeon).", "optB88-vdW single point on a slab in our DFT code, with a search for lower electronic states, 2 runs (87 to 95 atoms): 43 to 85 s each on 16 vCPUs (AMD EPYC).", "RPBE single point on a slab in our DFT code, with a search for lower electronic states, 2 runs (87 to 95 atoms): 48 to 107 s each on 16 vCPUs (AMD EPYC, Intel Xeon).", "searches for saddles and their ends with a learned potential, and not DFT (95 atoms): 19 s on one shared H100.", "rev-vdW-DF2 force constants of an adsorbate by finite differences in our DFT code, 2 runs (95 atoms): 492 to 1,132 s each on 16 vCPUs (AMD EPYC)."]}